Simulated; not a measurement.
{"formula": "CuMnSnS4", "space_group": "Imma", "property": "magnetocrystalline anisotropy and orbital moments", "method": {"name": "r²SCAN with spin–orbit coupling, in the projected form, by second variation, summed by tetrahedra, without the spins' canting", "program": "dft", "known_error": "On 20 ferromagnetic metals in our tests, given their measured structures and orders, it had the measured easy direction for 16 and the anisotropy constant within a factor of two for 10, but another order can reverse its sign. r²SCAN has no unique form for spins that can tilt. On 60 random magnets with small cells, in the DFT code but with smearing, older PAW data and coarser k-meshes, the spin–orbit part in its multicollinear form, which we trust less, differed from the projected form's by a median of 21%, and had the other sign for 6."}, "notes": ["The anisotropy field is 2K/M, the magnetic hardness is √(K/μ₀M²), and the bound on the energy product is for a coercivity as large as that field.", "The anisotropy is for 0 K, and includes the dipolar energy. We haven't tested the orbital moments against measurements.", "An element's sites are numbered as they come in the structure.", "The remaining notes are on the crystal's structure and ground state.", "Without a U, r²SCAN can turn an insulating sulfide or selenide with moments into a metal, as r²SCAN did GaV₄S₈ in our tests, though most such metals had no gap in HSE06 either.", "r²SCAN can give a metal moments that are too large, or that the real one lacks, and can choose the wrong order."], "values": {"anisotropy_constant_MJ_per_m3": 0.16, "anisotropy_energy_meV_per_magnetic_atom": 0.13, "easy_axis": "c", "hard_axis": "b", "direction_is_clear_of_the_k_point_error": true, "anisotropy_field_T": 1.1, "magnetic_hardness_parameter": 1.29, "bound_on_the_energy_product_kJ_per_m3": 24, "spin_magnetisation_T": 0.35, "orbital_moments_μB": {"spins along c": {"Cu": 0.013}, "spins along a": {"Cu": 0.009}}}, "structure": {"cell": {"a": 7.166, "b": 7.311, "c": 10.295}, "sites": [["Cu", "4e", 0, 0.25, 0.6369], ["Mn", "4c", 0.25, 0.25, 0.25], ["Sn", "4a", 0, 0, 0], ["S", "8h", 0, 0.0164, 0.248], ["S", "8i", 0.2494, 0.25, 0.4942]], "relaxed_in": "r²SCAN", "starting_structure": "a calculated one from the Alexandria database"}, "ground_state": {"method": "r²SCAN", "program": "dft", "energy_above_hull_meV_per_atom": 3, "magnetic_order": "ferromagnetic"}, "notes_on_the_results": {"notes": ["Spin–orbit coupling is added to the collinear state by second variation. In r²SCAN the spin moments within atomic spheres are Cu −0.09, Mn 3.89, S1 −0.05 μB.", "The easiest direction is c. Spins along a cost 0.133 meV per magnetic atom more, and along b, the hardest, 0.166. The barrier between the first two is K = 0.157 MJ/m³, to within about 0.003 from the k-points and how they are summed.", "In meV per magnetic atom, the energy along a less that along c is made of +0.174 from spin–orbit coupling in second variation with smearing, +0.001 from removing the smearing and −0.043 from the dipolar fields between the atoms (without a sample's shape). Half the change in each element's spin–orbit energy is Cu +0.030, Mn +0.118, Sn +0.018, S +0.008. That splits what two elements cause together equally between them, and would add up to the first part if second order were exact.", "Orbital moments are means over a site's atoms, projected on orthogonalised (Löwdin) atomic orbitals, in second variation, and positive where parallel to the atom's spin.", "The dipolar part is summed over the spin density of the run without spin–orbit coupling. It leaves out each atom's field on itself, taking an atom to be all the points that lie nearest to it. With touching spheres as the atoms, it would be −0.042 meV per magnetic atom, in place of −0.043.", "In its projected form, r²SCAN sees the spin density only along the direction that is being tested, so a tilt of the spins away from that direction has no exchange field. Symmetry lets the spins cant when they lie along some of these directions. The projected form leaves out the energy of that canting, which can exceed the whole anisotropy, and reverse its sign.", "The finest k-mesh has 1,440 points. The directions' energies are summed on it by tetrahedra, which have no smearing but converge more slowly with the k-mesh. The density, the spin and orbital moments and the elements' shares have a Gaussian smearing of 0.1 eV. The PAW data and the cutoff, of 528 eV, are the defaults of the DFT code."]}, "run_times": {"this_property": ["r²SCAN single point (14 atoms, 180 k-points, spin-polarised): 50 s on 4 vCPUs (Intel Xeon).", "NumPy and SciPy, dipolar sum over the spin density: 14 s on 4 vCPUs (Intel Xeon).", "r²SCAN single point with force-theorem magnetic anisotropy, continued from the converged state (14 atoms, 180 k-points, 1,440-point k-mesh for the non-self-consistent bands, spin-polarised): 7.2 min on 4 vCPUs (Intel Xeon).", "Together these used 33 vCPU-minutes."]}}